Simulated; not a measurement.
{"formula": "VFe2B4", "space_group": "Immm", "property": "Bader charges", "method": {"name": "r²SCAN, with Bader's analysis of the density", "program": "our DFT code", "known_error": "In our tests on over 100 crystals, our DFT code's and VASP's mean charges of an element differed by 0.01 e in the median, and by about 0.3 e at most, in perchlorates, where our DFT code's match a calculation with all the electrons."}, "notes": ["Sites are numbered by element in the order of the structure's list, and are given only where an element's atoms differ by 0.05 e or more.", "A Bader charge is not an oxidation state: in a salt it's usually smaller, and in an alloy it also counts how the atoms share the space.", "Our own script averages the atoms' charges, and gives any maximum of the density on a bond between two like atoms of a non-metal or metalloid to those atoms.", "Electrons between the atoms, as in an electride, count as an atom's unless the density has a maximum there.", "The remaining notes are on the crystal's structure and ground state.", "r²SCAN puts the magnetic metals Cr, Fe and Co too low in energy beside many of their compounds, so one that has been made can seem unstable, most of all where that element is among its competing phases.", "r²SCAN can give a metal moments that are too large, or that the real one lacks, and can choose the wrong order."], "caution": "The crystal's structure or ground state is in some doubt; see the notes after the results.", "values": {"mean_charges_e": {"V": 1.33, "Fe": 0.53, "B": -0.6}, "charges_of_unlike_sites_e": {"B1": -0.66, "B2": -0.54}, "mean_basin_volumes_Å3": {"V": 7.8, "Fe": 9.1, "B": 7.5}}, "structure": {"cell": {"a": 2.94, "b": 2.986, "c": 12.708}, "sites": [["V", "2a", 0, 0, 0], ["Fe", "4j", 0.5, 0, 0.1864], ["B", "4i", 0, 0, 0.4321], ["B", "4j", 0.5, 0, 0.3577]], "relaxed_in": "r²SCAN", "starting_structure": "a calculated one, made by putting other elements into a structure from the Materials Project or the Crystallography Open Database and relaxing it with the learned potential PET-OMat"}, "ground_state": {"method": "r²SCAN", "program": "our DFT code", "energy_above_hull_meV_per_atom": 3, "magnetic_order": "antiferromagnetic"}, "notes_on_the_results": {"notes": ["The remaining notes are on the crystal's structure and ground state.", "In its magnetic order, a distortion shifts atoms by up to 0.04 Å, which is averaged out in the structure that is given."]}, "run_times": {"this_property": ["Our DFT code, r²SCAN single point with Bader charges (28 atoms, 400 k-points, spin-polarised): 1.8 min on 16 vCPUs (AMD EPYC)."]}}